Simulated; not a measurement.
{"formula": "Y2Pt3ZnSn4", "space_group": "P-4m2", "property": "Mössbauer parameters", "of": {"nucleus": "119Sn"}, "method": {"name": "r²SCAN", "program": "dft", "known_error": "In our tests its isomer shifts missed 27 measured ones by 0.12 mm/s on average, and its splittings were typically a quarter off, and too large for tin(II)."}, "notes": ["The parameters are for atoms at rest. Velocities are for the γ ray of 23.87 keV. The splitting has the sign of eQVzz, for the excited level's tabulated quadrupole moment Q of −132 mb (Stone, IAEA, INDC(NDS)-0833, 2021). A site's number counts its element's sites in the structure's order.", "The isomer shift is against CaSnO₃ or SnO₂, from the density at the nucleus by a straight line that is fitted to the measured shifts of 27 sites. How well it ranks similar crystals hasn't been tested.", "Spin–orbit coupling is left out, which can move the gradients at and beside Pt and Sn. In our tests it moved some heavy elements' by next to nothing, and Bi's in Bi₂Se₃ by over half.", "The remaining notes are on the crystal's structure and ground state.", "r²SCAN puts grey tin, the reference for Sn, about 0.1 eV per atom too far below white tin, the metal (against the real difference in Mehl et al., arXiv:2010.07168). So a metal's formation energy can be about 0.1 eV too high for each Sn atom, as our fit to measured intermetallics also finds, with a wide scatter. That changes its energy above the hull only where elemental Sn is a competing phase."], "values": {"sites": {"Sn1": {"isomer_shift_mm_per_s": 1.52, "quadrupole_splitting_mm_per_s": 0.7, "Vzz_1e21_V_per_m2": -8.5, "asymmetry": 0, "Vzz_axis": "along c"}, "Sn2": {"isomer_shift_mm_per_s": 1.54, "quadrupole_splitting_mm_per_s": 0.65, "Vzz_1e21_V_per_m2": -7.84, "asymmetry": 0, "Vzz_axis": "along c"}, "Sn3": {"isomer_shift_mm_per_s": 1.53, "quadrupole_splitting_mm_per_s": -0.33, "Vzz_1e21_V_per_m2": 3.79, "asymmetry": 0.58, "Vzz_axis": "at right angles to c"}}, "mean_isomer_shift_mm_per_s": 1.53}, "structure": {"cell": {"a": 4.329, "c": 11.5}, "sites": [["Y", "2g", 0, 0.5, 0.2391], ["Pt", "1a", 0, 0, 0], ["Pt", "2g", 0, 0.5, 0.6392], ["Zn", "1b", 0.5, 0.5, 0], ["Sn", "1c", 0.5, 0.5, 0.5], ["Sn", "1d", 0, 0, 0.5], ["Sn", "2g", 0, 0.5, 0.8632]], "relaxed_in": "r²SCAN", "starting_structure": "a guess, made by putting other elements into a known structure and scaling its cell"}, "ground_state": {"method": "r²SCAN", "program": "dft", "energy_above_hull_meV_per_atom": 115, "magnetic_order": "none"}, "notes_on_the_results": {"notes": ["By Löwdin's projections, Sn1's valence shell holds 1.34 s and 2.83 p electrons, of which the p orbital along the axis of Vzz holds 1.08 electrons, and the two across it 0.87 each on average; Sn2's valence shell holds 1.34 s and 2.82 p electrons, of which the p orbital along the axis of Vzz holds 1.08 electrons, and the two across it 0.87 each on average; Sn3's valence shell holds 1.42 s and 3.33 p electrons, of which the p orbital along the axis of Vzz holds 1.15 electrons, and the two across it 1.09 each on average. These counts move charge from anions to cations, so they compare only between sites with like neighbours, and to about 0.03 electron. In our tests such counts followed large changes of a gradient, but not always those of about 10%. In a few test crystals an s electron was worth about +3.6 mm/s of shift, and a p electron −0.4."]}, "run_times": {"this_property": ["r²SCAN single point with electric field gradients (10 atoms, 1,960 k-points): 26 s on 16 vCPUs (AMD EPYC).", "r²SCAN single point with electric field gradients (10 atoms, 864 k-points): 34 s on 4 vCPUs (AMD EPYC).", "r²SCAN single point (10 atoms, 384 k-points): 29 s on 4 vCPUs (AMD EPYC).", "Together these used 11 vCPU-minutes."]}}